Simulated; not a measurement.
{"formula": "Nb2RhGa3", "space_group": "P6_3/mmc", "property": "optical response and colour of a metal", "method": {"name": "r²SCAN", "program": "dft", "known_error": "In our tests on 21 metals, its reflectance near 633 nm missed the measured one by 4 percentage points in the median, but by 19 to 28 in copper, TiN and AuAl₂, and in an earlier test by 38 in VN."}, "notes": ["The spectrum is that of independent particles, without local fields or spin–orbit coupling. The free electrons' damping isn't calculated, but taken as 0.1 eV. The transitions between bands are smeared by 0.1 eV, and their lifetimes, which would smooth peaks and dips, are left out.", "A reflectance is a flat surface's at normal incidence, and the colour is that of its mirror reflection in daylight. They and ε are means over polarisations. The film is free-standing and has that mean ε, and the sunlight is AM1.5G. The sphere is far smaller than the wavelength, and a value for a range is a mean over photon energy.", "The lowest plasmon is taken as the first energy at which ε₁ rises through zero with an ε₂ under 2, or under 5 if that zero is sharp. The strongest peak of energy loss can lie far higher. Over 8 eV ε₁ often grazes zero, so the plasmon can be many eV wide, and another zero could have counted. Its energy hasn't been tested against measurement."], "structure": {"cell": {"a": 5.159, "c": 7.931}, "sites": [["Nb", "4f", "1/3", "2/3", 0.0722], ["Rh", "2a", 0, 0, 0], ["Ga", "6h", 0.8286, 0.6572, 0.25]], "relaxed_in": "r²SCAN", "starting_structure": "a calculated one from the Alexandria database"}, "values": {"unscreened_plasma_energy_of_free_electrons_eV": 3.12, "least_unscreened_plasma_energy_over_polarisations_eV": 2.91, "polarisation_of_plasmon_and_onset": "along c", "lowest_plasmon_eV": 18.82, "interband_onset_eV": null, "reflectance_percent": {"450 nm": 52, "550 nm": 50, "633 nm": 51, "650 nm": 52}, "permittivity_at_633_nm": {"ε1": 2.8, "ε2": 20}, "interband_ε2": {"0.5 eV": 51, "0.75 eV": 42, "1 eV": 41, "1.25 eV": 40, "1.5 eV": 29, "2 eV": 20, "3 eV": 16, "5 eV": 14}, "colour_CIELAB": {"L*": 77, "a*": 0, "b*": -1, "C*": 1}, "sunlight_absorbed_by_an_opaque_piece_percent": 43, "daylight_through_a_10_nm_film_percent": 22, "width_of_hyperbolic_range_eV": 0.0, "absorption_of_a_small_sphere_in_water_um2_per_um3": {"400 to 700 nm": 13, "700 to 1350 nm": 4.5}, "mean_interband_ε2_from_800_to_2500_nm": 40}, "ground_state": {"method": "r²SCAN", "program": "dft", "energy_above_hull_meV_per_atom": 0, "magnetic_order": "none"}, "notes_on_the_results": {"notes": ["The free electrons' plasma energy is 3.12 eV (2.9 across c and 3.5 along c). The plasmon is given for light polarised along c, where the crystal conducts best. That polarisation's ε₁ first rises through zero at 0.75 eV, but with an ε₂ of 50 that is too damped to count as a plasmon. The lowest zero that is sharp, or has little loss, is the plasmon at 18.82 eV.", "Up to 8 eV, the mean ε₂ of the transitions between bands has a local peak of 11 at 7.0 eV. For light polarised along c, the ε₂ of the transitions between bands is already over 1 at 0.3 eV, the lowest energy that is looked at, so no onset is given. A clear window, in which it stays under 1 just above the plasmon, is looked for only where the plasmon lies under 5 eV.", "At 633 nm, depending on the polarisation, it reflects 50% across c and 54% along c, a contrast of 4 points.", "The absorption of a small sphere of it in water has no strong, clear peak between 0.5 and 5 eV, but rises to 36 μm² per μm³ by 5 eV. The sphere's plasmon needs ε₁ near −3.5 and a small ε₂.", "From 6.14 eV to 6.93 eV, ε₁ is negative for one polarisation and positive for another, and that is the widest of several such stretches. But to count as hyperbolic it has to be larger in size than ε₂ in both, and no such range is 0.05 eV wide. Within that stretch it comes nearest at 6.36 eV, where ε is 1.1 + 9.0i across c and −4.3 + 8.5i along c."]}, "run_times": {"this_property": ["r²SCAN single point with independent-particle optics (12 atoms, 486 k-points, 170 bands, k·p interpolation between the k-points): 1.9 min on 4 vCPUs (AMD EPYC)."]}}